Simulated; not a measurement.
{"formula": "CoMn(PO4)2", "space_group": "P2_1/m", "property": "lattice thermal conductivity", "of": {"temperature_K": 300}, "method": {"name": "the phonons' Boltzmann equation with three-phonon, four-phonon and isotope scattering but none by spins, and wave-like tunnelling between branches, on forces from r²SCAN+U", "program": "The DFT code, phono3py 4.13 and FourPhonon 1.3, with our own scripts for the force constants", "known_error": "In our test of r²SCAN near 300 K on 44 crystals that are bonded in three dimensions, it lay typically 13% above single crystals' measured values and 50% above polycrystals', and one in ten was off by a factor of 2. None of those was a metal or a magnet, or held hydrogen."}, "notes": ["The crystal is taken as perfectly ordered, and any mixing of its elements on one kind of site, as in a solid solution, would usually lower the conductivity, and greatly if their masses differ widely.", "The conductivity is a mean over directions, for the perfect lattice as it is at 0 K, whether or not that survives to this temperature.", "The force constants were fitted to the forces in 36 randomly displaced supercells, with Born charges found by perturbation theory with PBEsol+U, on the crystal as relaxed in that, with a U of 3.32 eV on Co and 3.9 eV on Mn.", "The forces are those of the antiferromagnetic state that was calculated, at 0 K. Heat that the spins carry is left out, and so is their scattering of phonons. That scattering would lower the lattice's part, above all where the spins are disordered. In our test at 300 K, MnF₂, MnO and MnTe, and NiO and Fe₂O₃ with a U, came out at 0.7 to 1.4 times their measured conductivities, but Cr₂O₃ at 3.4 times.", "The strongest bonds set the cubic forces' share, which says little of a loosely held atom.", "The carriers' medians are weighted by the heat that each mode carries, and that of the free path needn't be the product of the other two. These medians follow whichever modes still carry the heat, so more scattering can raise them.", "Branches are counted from the lowest at each wavevector.", "The phonons' mesh has 315 wavevectors, and a listed mode's share of the heat is that of all its equivalent wavevectors together. The modes nearest Γ also stand for the longer waves that the mesh misses, so their shares, and those of the lowest frequencies, depend on the mesh.", "Tunnelling between branches is in the conductivity, and is left out of the shares of the heat and of the medians.", "An element's sites are numbered in the order in which the structure lists them.", "The heat capacity and the diffusivity too are the vibrations' alone.", "Wavevectors q are in the reciprocal axes of the conventional cell.", "The remaining notes are on the crystal's structure and ground state.", "In our tests on oxides, the gap in r²SCAN with a U missed measured ones by 0.5 eV on average, and was about as often too wide as too narrow.", "r²SCAN+U can choose the wrong magnetic order, or give one to a crystal that really has none."], "structure": {"cell": {"a": 4.738, "b": 5.809, "c": 9.732, "beta": 91.42}, "sites": [["Co", "2e", 0.0687, 0.25, 0.2803], ["Mn", "2e", 0.4264, 0.25, 0.7823], ["P", "2e", 0.6034, 0.25, 0.0934], ["P", "2e", 0.8944, 0.25, 0.5942], ["O", "2e", 0.2147, 0.25, 0.6192], ["O", "2e", 0.2889, 0.25, 0.1142], ["O", "2e", 0.6628, 0.25, 0.9395], ["O", "2e", 0.8309, 0.25, 0.4414], ["O", "4f", 0.247, 0.5421, 0.3319], ["O", "4f", 0.2411, 0.5456, 0.8334]], "relaxed_in": "r²SCAN+U (U = 2.3 eV on Co and 1.7 eV on Mn)", "starting_structure": "a calculated one from the Materials Project"}, "values": {"conductivity_W_per_m_K": 5.9, "conductivity_by_axis_W_per_m_K": {"a": 5.9, "b": 6.4, "c": 5.4}, "principal_conductivities_W_per_m_K": [5.0, 6.3, 6.4], "isotopically_pure_conductivity_W_per_m_K": 5.9, "conductivity_in_100_nm_grains_W_per_m_K": 4.0, "conductivity_by_axis_within_one_100_nm_grain_W_per_m_K": {"a": 3.8, "b": 4.8, "c": 3.5}, "frequency_below_which_heat_is_carried_in_100_nm_grains_cm-1": {"50%": 85, "90%": 205}, "percent_of_heat_by_the_lowest_three_branches_in_100_nm_grains": 66, "lattice_thermal_diffusivity_mm2_per_s": 2.4, "isochoric_heat_capacity_MJ_per_m3_K": 2.43, "heat_carriers": {"median_free_path_nm": 34, "median_speed_km_per_s": 3.4, "median_lifetime_ps": 9.5, "percent_of_heat_capacity_that_carries_half_the_heat": 0.8}, "frequency_below_which_heat_is_carried_cm-1": {"50%": 67, "90%": 163}, "percent_of_heat_by_frequency_cm-1": {"0 to 50": 32, "50 to 75": 26, "75 to 100": 17, "100 to 125": 9, "125 to 150": 5, "150 to 175": 2, "175 to 200": 2, "200 to 225": 1, "225 to 250": 1, "over 250": 5}, "percent_of_heat_by_branch": {"1": 19, "2": 34, "3": 22, "4": 6, "5": 4, "6": 2, "7 to 72": 13}, "modes_that_carry_the_most_heat": [{"branch": 3, "at": "q = (0, 0, 1/5)", "equivalent_wavevectors": 2, "frequency_cm-1": 43, "speed_km_per_s": 5.5, "lifetime_ps": 46, "percent_of_heat": 4.0}, {"branch": 2, "at": "q = (1/9, 1/7, 0)", "equivalent_wavevectors": 4, "frequency_cm-1": 47, "speed_km_per_s": 4.2, "lifetime_ps": 36, "percent_of_heat": 3.6}, {"branch": 2, "at": "q = (0, 1/7, 1/5)", "equivalent_wavevectors": 4, "frequency_cm-1": 47, "speed_km_per_s": 4.4, "lifetime_ps": 29, "percent_of_heat": 3.1}, {"branch": 3, "at": "q = (1/9, 0, 0)", "equivalent_wavevectors": 2, "frequency_cm-1": 45, "speed_km_per_s": 5.6, "lifetime_ps": 28, "percent_of_heat": 3.0}, {"branch": 2, "at": "q = (1/9, 0, 0)", "equivalent_wavevectors": 2, "frequency_cm-1": 29, "speed_km_per_s": 3.7, "lifetime_ps": 54, "percent_of_heat": 2.5}, {"branch": 2, "at": "q = (1/9, 1/7, 1/5)", "equivalent_wavevectors": 4, "frequency_cm-1": 59, "speed_km_per_s": 4.3, "lifetime_ps": 22, "percent_of_heat": 2.1}, {"branch": 3, "at": "q = (0, 1/7, 0)", "equivalent_wavevectors": 2, "frequency_cm-1": 54, "speed_km_per_s": 5.8, "lifetime_ps": 16, "percent_of_heat": 2.0}, {"branch": 2, "at": "q = (1/9, 0, −1/5)", "equivalent_wavevectors": 2, "frequency_cm-1": 35, "speed_km_per_s": 3.5, "lifetime_ps": 55, "percent_of_heat": 1.9}], "heat_capacity_weighted_anharmonic_linewidth_percent_of_frequency": 1.8, "cubic_forces_at_classical_thermal_displacements_percent_of_harmonic": 14, "four_phonon_percent_of_heat_carrying_phonons_scattering": 6, "tunnelling_percent_of_conductivity": 6}, "ground_state": {"method": "r²SCAN+U", "program": "dft", "energy_above_hull_meV_per_atom": 33, "magnetic_order": "antiferromagnetic", "kind_of_order_is_decided_in_this_method": false}, "notes_on_the_results": {"notes": ["The direction of the lowest principal value lies 33° from c.", "The conductivity would be 6% higher without four-phonon scattering, and 1% lower in the relaxation-time approximation.", "Our own correction for the longest sound waves, which phono3py's mesh samples poorly, gives 14% of the conductivity.", "The grains' walls are taken to scatter every phonon. The conductivity in grains includes 0.37 W/(m K) of tunnelling, which was calculated again with the walls' scattering added to the modes' widths. The values by axis within one grain include tunnelling.", "Tunnelling isn't calculated again for the mean values without four-phonon scattering and with one isotope of each element, but is held at 0.37 W/(m K).", "By the fitted force constants, the lowest optical mode at Γ is 77 cm⁻¹, moving the atoms mostly along a, with 42% of its kinetic energy on O (15% on O6 and 13% on O5), 22% on Co, 18% on Mn and 18% on P; and the lowest mode of the waves that double the cell, at q = (0, 0, 1/2), is 53 cm⁻¹, moving the atoms mostly along a, with 42% of its kinetic energy on O (13% on O6 and 10% on O5), 21% on P (13% on P1), 19% on Co and 19% on Mn. A mode can be low because its atoms are heavy, so these shares needn't show which atom is held most loosely.", "A separate calculation of its harmonic spectrum, by frozen waves, found no imaginary mode at its own wavevectors."]}, "run_times": {"this_property": ["Drawing of randomly displaced supercells: 5 s on 4 vCPUs (Intel Xeon).", "r²SCAN+U single point, 40 runs (spin-polarised): from 68 s (144 atoms, 4 k-points) to 19 min (240 atoms, 8 k-points) on 16 vCPUs, summing to 2.8 h.", "PBEsol+U single point, 4 runs (48 atoms, spin-polarised): from 12 s (16 k-points) to 53 s (96 k-points) on 16 vCPUs (AMD EPYC), summing to 1.8 min.", "PBEsol+U search for the lowest filling of the orbitals (48 atoms, 9 k-points, spin-polarised, light settings): 2.6 min on 4 vCPUs (AMD EPYC).", "PBEsol+U relaxation (48 atoms, 40 k-points, spin-polarised, 6 steps): 29 s on 16 vCPUs (AMD EPYC).", "PBEsol+U single point with band energies, 3 runs (48 atoms, 84 k-points, spin-polarised): from 40 s (bands at 10 k-points) to 81 s (bands at 84 k-points) on 16 vCPUs (AMD EPYC), summing to 2.8 min.", "PBEsol+U DFPT permittivity and Born charges with their ground state (48 atoms, 40 k-points, further k-points of its own for the field's response, spin-polarised): 9.7 min on 16 vCPUs (AMD EPYC).", "phono3py and FourPhonon, phonon Boltzmann transport with three-phonon scattering and randomly sampled four-phonon processes, after a fit of force constants to given forces (24 atoms, 315 three-phonon q-points): 12 min on 16 vCPUs (AMD EPYC).", "Together these used 52 vCPU-hours."]}}